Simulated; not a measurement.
{"formula": "BeS", "space_group": "R3m", "property": "Seebeck coefficient against doping and temperature", "of": {"carriers": "holes"}, "method": {"name": "Boltzmann equation at a constant relaxation time, on r²SCAN's bands with spin–orbit coupling", "program": "The DFT code and BoltzTraP2 26.3.1", "known_error": "In our only tests with gaps over 1 eV in r²SCAN, on three oxides and TiCoSb, whose gaps reach 2.2 eV, it fell short of all 14 measured coefficients, typically by a third."}, "notes": ["BoltzTraP2 interpolated the bands from 25 k-points that symmetry leaves distinct, and misses further points near the edges by about 13 meV.", "Each mass is that of one parabolic band with as many holes and the same conductivity or Seebeck coefficient.", "While one sign of carrier conducts, the coefficient depends on how the relaxation time changes with energy, and not on its length. The second set of values has scattering in proportion to the density of states, which in doped crystals missed measurements by more, nearly always falling short, and sometimes had the wrong sign.", "Doping only moves the Fermi level in the static crystal's bands, which is crude at 10²¹ per cm³. Phonon drag and polarons are left out, and whether the crystal can be so doped or so heated isn't calculated.", "The remaining notes are on the crystal's structure and ground state.", "The gap in r²SCAN is typically 20 to 30% too narrow, by our tests."], "caution": "Some of these results are doubtful; see the notes after them.", "values": {"seebeck_coefficient_microvolt_per_K": null}, "structure": {"cell": {"a": 3.442, "c": 168.762}, "sites": [["Be", "3a", 0, 0, 0], ["Be", "3a", 0, 0, 0.0334], ["Be", "3a", 0, 0, 0.0668], ["Be", "3a", 0, 0, 0.1168], ["Be", "3a", 0, 0, 0.1668], ["Be", "3a", 0, 0, 0.2167], ["Be", "3a", 0, 0, 0.2667], ["Be", "3a", 0, 0, 0.3167], ["Be", "3a", 0, 0, 0.3834], ["Be", "3a", 0, 0, 0.4335], ["Be", "3a", 0, 0, 0.4834], ["Be", "3a", 0, 0, 0.5334], ["Be", "3a", 0, 0, 0.5834], ["Be", "3a", 0, 0, 0.6334], ["Be", "3a", 0, 0, 0.6834], ["Be", "3a", 0, 0, 0.7501], ["Be", "3a", 0, 0, 0.8001], ["Be", "3a", 0, 0, 0.8501], ["Be", "3a", 0, 0, 0.9001], ["Be", "3a", 0, 0, 0.95], ["S", "3a", 0, 0, 0.0125], ["S", "3a", 0, 0, 0.0459], ["S", "3a", 0, 0, 0.0793], ["S", "3a", 0, 0, 0.1293], ["S", "3a", 0, 0, 0.1793], ["S", "3a", 0, 0, 0.2292], ["S", "3a", 0, 0, 0.2792], ["S", "3a", 0, 0, 0.3292], ["S", "3a", 0, 0, 0.396], ["S", "3a", 0, 0, 0.446], ["S", "3a", 0, 0, 0.4959], ["S", "3a", 0, 0, 0.5459], ["S", "3a", 0, 0, 0.5959], ["S", "3a", 0, 0, 0.6458], ["S", "3a", 0, 0, 0.6959], ["S", "3a", 0, 0, 0.7626], ["S", "3a", 0, 0, 0.8126], ["S", "3a", 0, 0, 0.8626], ["S", "3a", 0, 0, 0.9125], ["S", "3a", 0, 0, 0.9625]], "relaxed_in": "r²SCAN", "starting_structure": "a guess, made by putting other elements into another crystal's structure, and relaxing or resizing it with learned potentials"}, "ground_state": {"method": "r²SCAN", "program": "dft", "energy_above_hull_meV_per_atom": 0, "magnetic_order": "none"}, "notes_on_the_results": {"notes": ["The interpolation misses further points near the edges by about 13 meV, which is more than our check allows. So the figures are only a guide, and aren't counted as this crystal's values.", "The bands have a gap of 3.57 eV, against a gap of 3.60 eV without spin–orbit coupling.", "Within 0.3 eV of their top, the valence bands have maxima at Γ (one valley, shared by 2 bands), at Γ (one valley, shared by 2 bands, 0.04 eV lower), at the zone-boundary point k = (0, 0, 1.5) (one valley, 0.07 eV lower), at the zone-boundary point k = (0, 0, 1.5) (one valley, 0.09 eV lower) and further off at other points. Here k is in the reciprocal axes of the conventional cell. Valleys with a barrier of under 15 meV between them count as one.", "The values without an axis are for grains of all orientations side by side. It can conduct under 5% as well along c as it does at best, so the coefficient there is of little use.", "The highest power factor is sought among the dopings of 10¹⁷ to 10²¹ per cm³ that give the coefficient the carriers' own sign, and leave the Fermi level within 0.5 eV of the gap. At 900 K it is still rising at one of those limits."]}, "run_times": {"this_property": ["r²SCAN+SOC single point with band energies, 2 runs (40 atoms, 49 k-points): 45 s (bands at 16 k-points) and 66 s (bands at 49 k-points) on 16 vCPUs.", "BoltzTraP2, band interpolation and Boltzmann transport (40 atoms, 106 bands, 25 irreducible k-points): 9 s on 4 vCPUs (AMD EPYC).", "BoltzTraP2, band interpolation and search for valleys (40 atoms, 106 bands, 25 irreducible k-points): 16 s on 4 vCPUs (AMD EPYC).", "Together these used 31 vCPU-minutes."]}}